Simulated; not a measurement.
{"formula": "SrLa2O4", "space_group": "Pnma", "property": "lattice thermal conductivity", "of": {"temperature_K": 600}, "method": {"name": "the phonons' Boltzmann equation with three-phonon, four-phonon and isotope scattering, and wave-like tunnelling between branches, on forces from r²SCAN", "program": "The DFT code, phono3py 4.13 and FourPhonon 1.3, with our own scripts for the force constants", "known_error": "In our tests near 300 K, some in PBEsol, crystals that were too anharmonic for this method or had imaginary modes came out at 0.3 to 4 times the measured value."}, "notes": ["The crystal is taken as perfectly ordered, and any mixing of its elements on one kind of site, as in a solid solution, would usually lower the conductivity, and greatly if their masses differ widely.", "An element's sites are numbered in the order in which the structure lists them.", "Wavevectors q are in the reciprocal axes of the conventional cell.", "The remaining notes are on the crystal's structure and ground state.", "The gap in r²SCAN is typically 20 to 30% too narrow, by our tests."], "caution": "Some of these results are doubtful; see the notes after them.", "values": {"conductivity_W_per_m_K": null}, "structure": {"cell": {"a": 10.286, "b": 3.671, "c": 12.36}, "sites": [["Sr", "4c", 0.2572, 0.25, 0.1451], ["La", "4c", 0.063, 0.25, 0.8801], ["La", "4c", 0.1008, 0.25, 0.3923], ["O", "4c", 0.0173, 0.25, 0.2111], ["O", "4c", 0.0615, 0.25, 0.5855], ["O", "4c", 0.2722, 0.25, 0.805], ["O", "4c", 0.3513, 0.25, 0.5084]], "relaxed_in": "r²SCAN", "starting_structure": "a calculated one from the Alexandria database"}, "ground_state": {"method": "r²SCAN", "program": "dft", "energy_above_hull_meV_per_atom": 43, "magnetic_order": "none"}, "notes_on_the_results": {"notes": ["The conductivity isn't settled, since at 600 K the calculated widths of its phonons are on average 13.2% of their frequencies, and we trust this perturbation theory only up to 8%. The fitted force constants give no imaginary phonon.", "The solution itself came to 1.14 W/(m K), as a mean over directions. That and the figures below may be far off, and count as no values. In our tests, crystals that were too anharmonic mostly came out at 0.4 to 0.9 times their measured conductivities, but CuI at 4 times. The force constants were fitted to the forces in 50 randomly displaced supercells, with Born charges found by perturbation theory with r²SCAN.", "By direction, the solution came to 0.99 W/(m K) along a, 1.47 along b and 0.95 along c.", "The heat capacity is 2.40 MJ/(m³ K). In displacements as large as classical thermal motion's, the cubic forces are 21% of the harmonic ones. The strongest bonds set that figure, which says little of a loosely held atom. Over all the modes, most of which carry little heat, the phonons' widths are on average 13.2% of their frequencies. Four-phonon collisions make 21% of the scattering of those that carry the heat.", "Half of the heat is carried by phonons below 56 cm⁻¹, and nine tenths below 281, in a spectrum that reaches 565. Half is carried by free paths of over 2.1 nm, in modes that hold 1.4% of the heat capacity. Half is carried by phonons that are faster than 2.2 km/s, and half by those that live longer than 1.1 ps. These medians follow whichever modes still carry the heat, so more scattering can raise them.", "By frequency, in steps of 50 cm⁻¹ from zero, the shares of the heat are 46, 23, 14, 3, 3, 2, 2 and 4%, with 3% above 400. By branch, counted from the lowest at each wavevector, the first 6 carry 19, 17, 12, 2, 3 and 2%, and the other 78 together 44%.", "These are the 8 modes with the largest shares of the heat on this mesh of 195 wavevectors, each with its number of equivalent wavevectors, its frequency, speed and lifetime, and their joint share: branch 3 at q = (0, 1/13, 0), ×2, 40 cm⁻¹, 5.5 km/s, 5.1 ps, 4.5%; branch 1 at q = (0, 0, 1/3), ×2, 23 cm⁻¹, 2.4 km/s, 13 ps, 3.3%; branch 1 at q = (1/5, 0, 0), ×2, 16 cm⁻¹, 2.5 km/s, 20 ps, 3.3%; branch 3 at q = (1/5, 1/13, 0), ×4, 48 cm⁻¹, 4.8 km/s, 2.3 ps, 2.8%; branch 2 at q = (1/5, 0, 0), ×2, 17 cm⁻¹, 2.5 km/s, 14 ps, 2.4%; branch 1 at q = (0, 1/13, 0), ×2, 18 cm⁻¹, 2.6 km/s, 12 ps, 2.3%; branch 2 at q = (1/5, 1/13, 0), ×4, 26 cm⁻¹, 2.6 km/s, 5.8 ps, 2.1%; branch 2 at q = (1/5, 1/13, 1/3), ×8, 35 cm⁻¹, 2.3 km/s, 3.5 ps, 2.0%. The modes nearest Γ also stand for the longer waves that the mesh misses, so their shares, and those of the lowest frequencies, depend on the mesh. The four-phonon rates are sampled at random, so the lifetime and share of a mode that is scattered mostly that way can be far off.", "It would be 14% higher without four-phonon scattering, the same with one isotope of each element, and the same by relaxation times, which treat every collision as resisting the flow. Tunnelling between modes gives 55% of it, or 0.63 W/(m K), which is left out of the shares of the heat above. Our own correction for the longest sound waves, which phono3py's mesh samples poorly, gives 6% of the conductivity. In grains of 100 nm, whose walls scatter every phonon, it is 1.09 W/(m K), or 96% as much. That includes 0.63 W/(m K) of tunnelling, which was calculated again with the walls' scattering added to the modes' widths. Of the heat in those grains, tunnelling aside, half is carried below 65 cm⁻¹ and nine tenths below 301, and the lowest three branches carry 44%. With tunnelling, the conductivity within such a grain is 0.95 W/(m K) along a, 1.42 along b and 0.91 along c. Tunnelling isn't calculated again for the mean values without four-phonon scattering and with one isotope of each element, but is held at 0.63 W/(m K).", "By the fitted force constants, the lowest optical mode at Γ is 50 cm⁻¹, moving the atoms mostly along b, with 86% of its kinetic energy on Sr and 13% on La (12% on La1); and the lowest mode of the waves that double the cell, at q = (0, 0, 1/2), is 34 cm⁻¹, moving the atoms mostly along a, with 66% of its kinetic energy on La (33% on La2 and 33% on La1), 21% on Sr and 13% on O. Under 40 cm⁻¹ the fit can be off by tens of cm⁻¹, and can hide a weak instability. A mode can be low because its atoms are heavy, so these shares needn't show which atom is held most loosely.", "At 600 K its phonons are strongly damped. Heat then also shifts their frequencies, which is left out, and can change the value by a third or more.", "A separate calculation of its harmonic spectrum, by frozen waves, found no imaginary mode at its own wavevectors.", "The remaining notes are on the crystal's structure and ground state.", "Learned potentials relaxed some other structures of this formula and put them higher, and DFT didn't calculate them, so one may still be lower."]}, "run_times": {"this_property": ["Drawing of randomly displaced supercells: 2 s on 4 vCPUs (Intel Xeon).", "r²SCAN single point, 54 runs: from 10 s (84 atoms, 4 k-points) to 47 s (140 atoms, 4 k-points) on 16 vCPUs (AMD EPYC), summing to 19 min.", "r²SCAN DFPT permittivity and Born charges with their ground state (28 atoms, 20 k-points, further k-points of its own for the field's response): 31 s on 16 vCPUs (AMD EPYC).", "phono3py and FourPhonon, phonon Boltzmann transport with three-phonon scattering and randomly sampled four-phonon processes, after a fit of force constants to given forces (28 atoms, 195 three-phonon q-points): 5.2 min on 16 vCPUs (AMD EPYC).", "Together these used 6.7 vCPU-hours."]}}